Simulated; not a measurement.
{"formula": "Tl2TiO3", "space_group": "Pnma", "property": "shifts of the vibrations at Γ with pressure", "method": {"name": "harmonic modes at Γ, from force constants by perturbation theory in r²SCAN, in cells with 2% less and more volume, with the shape and atoms relaxed", "program": "The DFT code, with our own scripts for the modes and their slopes", "known_error": "In our tests on 14 insulators without moments, half of 62 measured slopes, all under 10 cm⁻¹ per GPa, were met within 0.4, and nine in ten within 1.1."}, "notes": ["A Grüneisen parameter is −d ln ν/d ln V, and a slope is that times the frequency over the bulk modulus, both at zero pressure and 0 K.", "Under 50 cm⁻¹ neither a Grüneisen parameter nor a slope counts as a value, since a small error in the forces can change them much.", "In our tests, two codes' Grüneisen parameters differed by up to 0.15 for lines above 170 cm⁻¹, and mostly by up to 0.4 for those from 90 to 150, and none under 90 was compared. For a line near 90 cm⁻¹ that pressure softens fast, they were −5.9 and −4.4.", "Polar modes are taken at their transverse frequencies.", "The vibrations are calculated without spin–orbit coupling, which can shift them with such heavy atoms.", "The remaining notes are on the crystal's structure and ground state.", "The gap in r²SCAN is typically 20 to 30% too narrow, by our tests.", "With spin–orbit coupling a gap in r²SCAN is usually too narrow, so it needn't be nearer the real one than the gap without."], "caution": "Some of these results are doubtful; see the notes after them.", "values": {"highest_mode_slope_cm-1_per_GPa": 9.2, "highest_mode_gruneisen_parameter": 0.3, "least_gruneisen_parameter_of_modes_from_50_cm-1": null, "modes": [{"frequency_cm-1": 21, "symmetry": "Ag", "allowed_in": "Raman", "gruneisen_parameter": null, "slope_cm-1_per_GPa": null, "kinetic_energy_and_motion": "Tl 90%"}, {"frequency_cm-1": 24, "symmetry": "B3u", "allowed_in": "infrared", "gruneisen_parameter": null, "slope_cm-1_per_GPa": null, "kinetic_energy_and_motion": "Tl 92%"}, {"frequency_cm-1": 28, "symmetry": "B2g", "allowed_in": "Raman", "gruneisen_parameter": null, "slope_cm-1_per_GPa": null, "kinetic_energy_and_motion": "Tl 94%"}, {"frequency_cm-1": 35, "symmetry": "Au", "allowed_in": "neither Raman nor infrared", "gruneisen_parameter": null, "slope_cm-1_per_GPa": null, "kinetic_energy_and_motion": "Tl 84%"}, {"frequency_cm-1": 36, "symmetry": "B1g", "allowed_in": "Raman", "gruneisen_parameter": null, "slope_cm-1_per_GPa": null, "kinetic_energy_and_motion": "Tl 99%"}, {"frequency_cm-1": 37, "symmetry": "B1u", "allowed_in": "infrared", "gruneisen_parameter": null, "slope_cm-1_per_GPa": null, "kinetic_energy_and_motion": "Tl 91%"}, {"frequency_cm-1": 39, "symmetry": "B3g", "allowed_in": "Raman", "gruneisen_parameter": null, "slope_cm-1_per_GPa": null, "kinetic_energy_and_motion": "Tl 99%"}, {"frequency_cm-1": 39, "symmetry": "Ag", "allowed_in": "Raman", "gruneisen_parameter": null, "slope_cm-1_per_GPa": null, "kinetic_energy_and_motion": "Tl 96%"}, {"frequency_cm-1": 40, "symmetry": "Au", "allowed_in": "neither Raman nor infrared", "gruneisen_parameter": null, "slope_cm-1_per_GPa": null, "kinetic_energy_and_motion": "Tl 99%"}, {"frequency_cm-1": 47, "symmetry": "B3g", "allowed_in": "Raman", "gruneisen_parameter": null, "slope_cm-1_per_GPa": null, "kinetic_energy_and_motion": "Tl 100%"}, {"frequency_cm-1": 49, "symmetry": "B2u", "allowed_in": "infrared", "gruneisen_parameter": null, "slope_cm-1_per_GPa": null, "kinetic_energy_and_motion": "Tl 99%"}, {"frequency_cm-1": 49, "symmetry": "B1u", "allowed_in": "infrared", "gruneisen_parameter": null, "slope_cm-1_per_GPa": null, "kinetic_energy_and_motion": "Tl 92%"}, {"frequency_cm-1": 50, "symmetry": "B1g", "allowed_in": "Raman", "gruneisen_parameter": null, "slope_cm-1_per_GPa": null, "kinetic_energy_and_motion": "Tl 99%"}, {"frequency_cm-1": 54, "symmetry": "B2g", "allowed_in": "Raman", "gruneisen_parameter": 1.4, "slope_cm-1_per_GPa": 3.0, "kinetic_energy_and_motion": "Tl 95%"}, {"frequency_cm-1": 55, "symmetry": "Ag", "allowed_in": "Raman", "gruneisen_parameter": 1.6, "slope_cm-1_per_GPa": 3.4, "kinetic_energy_and_motion": "Tl 95%"}, {"frequency_cm-1": 67, "symmetry": "B3u", "allowed_in": "infrared", "gruneisen_parameter": 0.7, "slope_cm-1_per_GPa": 2.0, "kinetic_energy_and_motion": "Tl 98%"}, {"frequency_cm-1": 69, "symmetry": "B2g", "allowed_in": "Raman", "gruneisen_parameter": 0.4, "slope_cm-1_per_GPa": 1.0, "kinetic_energy_and_motion": "Tl 95%"}, {"frequency_cm-1": 74, "symmetry": "B3u", "allowed_in": "infrared", "gruneisen_parameter": 0.6, "slope_cm-1_per_GPa": 1.9, "kinetic_energy_and_motion": "Tl 82%"}, {"frequency_cm-1": 84, "symmetry": "B1u", "allowed_in": "infrared", "gruneisen_parameter": 0.5, "slope_cm-1_per_GPa": 1.6, "kinetic_energy_and_motion": "Tl 93%"}, {"frequency_cm-1": 84, "symmetry": "B2g", "allowed_in": "Raman", "gruneisen_parameter": 1.3, "slope_cm-1_per_GPa": 4.2, "kinetic_energy_and_motion": "Tl 98%"}, {"frequency_cm-1": 91, "symmetry": "Au", "allowed_in": "neither Raman nor infrared", "gruneisen_parameter": 0.8, "slope_cm-1_per_GPa": 3.0, "kinetic_energy_and_motion": "Ti 51%, O 33%, Tl 16%"}, {"frequency_cm-1": 91, "symmetry": "Ag", "allowed_in": "Raman", "gruneisen_parameter": null, "slope_cm-1_per_GPa": null, "kinetic_energy_and_motion": "O 72%, Ti 15%"}, {"frequency_cm-1": 92, "symmetry": "B2u", "allowed_in": "infrared", "gruneisen_parameter": 0.5, "slope_cm-1_per_GPa": 1.7, "kinetic_energy_and_motion": "Ti 50%, O 31%, Tl 19%"}, {"frequency_cm-1": 95, "symmetry": "B1u", "allowed_in": "infrared", "gruneisen_parameter": 1.4, "slope_cm-1_per_GPa": 5.3, "kinetic_energy_and_motion": "O 49%, Ti 39%"}, {"frequency_cm-1": 97, "symmetry": "Ag", "allowed_in": "Raman", "gruneisen_parameter": 1.2, "slope_cm-1_per_GPa": 4.7, "kinetic_energy_and_motion": "Tl 95%"}, {"frequency_cm-1": 111, "symmetry": "B3u", "allowed_in": "infrared", "gruneisen_parameter": 0.5, "slope_cm-1_per_GPa": 2.2, "kinetic_energy_and_motion": "O 46%, Ti 39%, Tl 15%"}, {"frequency_cm-1": 120, "symmetry": "B2g", "allowed_in": "Raman", "gruneisen_parameter": null, "slope_cm-1_per_GPa": null, "kinetic_energy_and_motion": "O 75%, Ti 18%"}, {"frequency_cm-1": 122, "symmetry": "B1u", "allowed_in": "infrared", "gruneisen_parameter": 1.8, "slope_cm-1_per_GPa": 8.6, "kinetic_energy_and_motion": "O 43%, Ti 34%, Tl 24%"}, {"frequency_cm-1": 135, "symmetry": "B3u", "allowed_in": "infrared", "gruneisen_parameter": 0.7, "slope_cm-1_per_GPa": 3.6, "kinetic_energy_and_motion": "O 41%, Ti 35%, Tl 25%"}, {"frequency_cm-1": 181, "symmetry": "B3g", "allowed_in": "Raman", "gruneisen_parameter": 0.12, "slope_cm-1_per_GPa": 0.8, "kinetic_energy_and_motion": "Ti 63%, O 35%"}, {"frequency_cm-1": 183, "symmetry": "B1g", "allowed_in": "Raman", "gruneisen_parameter": 0.2, "slope_cm-1_per_GPa": 1.5, "kinetic_energy_and_motion": "Ti 64%, O 35%"}, {"frequency_cm-1": 202, "symmetry": "B2g", "allowed_in": "Raman", "gruneisen_parameter": 0.97, "slope_cm-1_per_GPa": 7.7, "kinetic_energy_and_motion": "O 88%"}, {"frequency_cm-1": 202, "symmetry": "B3u", "allowed_in": "infrared", "gruneisen_parameter": 1.36, "slope_cm-1_per_GPa": 10.9, "kinetic_energy_and_motion": "O 93%"}, {"frequency_cm-1": 216, "symmetry": "Ag", "allowed_in": "Raman", "gruneisen_parameter": 0.18, "slope_cm-1_per_GPa": 1.6, "kinetic_energy_and_motion": "O 78%, Ti 16%"}, {"frequency_cm-1": 239, "symmetry": "Ag", "allowed_in": "Raman", "gruneisen_parameter": 1.47, "slope_cm-1_per_GPa": 13.9, "kinetic_energy_and_motion": "O 69%, Ti 28%"}, {"frequency_cm-1": 241, "symmetry": "Au", "allowed_in": "neither Raman nor infrared", "gruneisen_parameter": -0.47, "slope_cm-1_per_GPa": -4.5, "kinetic_energy_and_motion": "O 99%"}, {"frequency_cm-1": 243, "symmetry": "B2u", "allowed_in": "infrared", "gruneisen_parameter": -0.13, "slope_cm-1_per_GPa": -1.2, "kinetic_energy_and_motion": "O 99%"}, {"frequency_cm-1": 246, "symmetry": "B1u", "allowed_in": "infrared", "gruneisen_parameter": -0.2, "slope_cm-1_per_GPa": -1.9, "kinetic_energy_and_motion": "O 88%"}, {"frequency_cm-1": 246, "symmetry": "B1g", "allowed_in": "Raman", "gruneisen_parameter": 0.18, "slope_cm-1_per_GPa": 1.8, "kinetic_energy_and_motion": "O 93%"}, {"frequency_cm-1": 247, "symmetry": "B3g", "allowed_in": "Raman", "gruneisen_parameter": 0.49, "slope_cm-1_per_GPa": 4.8, "kinetic_energy_and_motion": "O 94%"}, {"frequency_cm-1": 268, "symmetry": "Au", "allowed_in": "neither Raman nor infrared", "gruneisen_parameter": 0.59, "slope_cm-1_per_GPa": 6.2, "kinetic_energy_and_motion": "O 75%, Ti 25%"}, {"frequency_cm-1": 268, "symmetry": "B1g", "allowed_in": "Raman", "gruneisen_parameter": 0.65, "slope_cm-1_per_GPa": 6.9, "kinetic_energy_and_motion": "O 72%, Ti 28%"}, {"frequency_cm-1": 269, "symmetry": "B3g", "allowed_in": "Raman", "gruneisen_parameter": 0.45, "slope_cm-1_per_GPa": 4.8, "kinetic_energy_and_motion": "O 71%, Ti 29%"}, {"frequency_cm-1": 270, "symmetry": "B2u", "allowed_in": "infrared", "gruneisen_parameter": 0.37, "slope_cm-1_per_GPa": 3.9, "kinetic_energy_and_motion": "O 75%, Ti 25%"}, {"frequency_cm-1": 271, "symmetry": "B2g", "allowed_in": "Raman", "gruneisen_parameter": 0.34, "slope_cm-1_per_GPa": 3.7, "kinetic_energy_and_motion": "O 61%, Ti 38%"}, {"frequency_cm-1": 284, "symmetry": "Ag", "allowed_in": "Raman", "gruneisen_parameter": 0.29, "slope_cm-1_per_GPa": 3.3, "kinetic_energy_and_motion": "O 75%, Ti 22%"}, {"frequency_cm-1": 298, "symmetry": "B1u", "allowed_in": "infrared", "gruneisen_parameter": 0.72, "slope_cm-1_per_GPa": 8.4, "kinetic_energy_and_motion": "O 96%"}, {"frequency_cm-1": 300, "symmetry": "B2g", "allowed_in": "Raman", "gruneisen_parameter": 0.85, "slope_cm-1_per_GPa": 10.1, "kinetic_energy_and_motion": "Ti 56%, O 41%"}, {"frequency_cm-1": 324, "symmetry": "B3u", "allowed_in": "infrared", "gruneisen_parameter": 0.43, "slope_cm-1_per_GPa": 5.5, "kinetic_energy_and_motion": "O 97%"}, {"frequency_cm-1": 354, "symmetry": "B3u", "allowed_in": "infrared", "gruneisen_parameter": 0.04, "slope_cm-1_per_GPa": 0.6, "kinetic_energy_and_motion": "O 83%, Ti 17%"}, {"frequency_cm-1": 375, "symmetry": "B1u", "allowed_in": "infrared", "gruneisen_parameter": 0.29, "slope_cm-1_per_GPa": 4.3, "kinetic_energy_and_motion": "O 89%"}, {"frequency_cm-1": 376, "symmetry": "Ag", "allowed_in": "Raman", "gruneisen_parameter": 0.13, "slope_cm-1_per_GPa": 1.9, "kinetic_energy_and_motion": "Ti 52%, O 48%"}, {"frequency_cm-1": 415, "symmetry": "B2g", "allowed_in": "Raman", "gruneisen_parameter": 0.43, "slope_cm-1_per_GPa": 7.0, "kinetic_energy_and_motion": "O 78%, Ti 20%"}, {"frequency_cm-1": 457, "symmetry": "B2u", "allowed_in": "infrared", "gruneisen_parameter": 1.35, "slope_cm-1_per_GPa": 24.3, "kinetic_energy_and_motion": "O 85%; stretches Ti–O"}, {"frequency_cm-1": 457, "symmetry": "Au", "allowed_in": "neither Raman nor infrared", "gruneisen_parameter": 1.35, "slope_cm-1_per_GPa": 24.3, "kinetic_energy_and_motion": "O 85%; stretches Ti–O"}, {"frequency_cm-1": 513, "symmetry": "B2g", "allowed_in": "Raman", "gruneisen_parameter": 0.09, "slope_cm-1_per_GPa": 1.8, "kinetic_energy_and_motion": "O 100%; stretches Ti–O"}, {"frequency_cm-1": 513, "symmetry": "Ag", "allowed_in": "Raman", "gruneisen_parameter": 0.09, "slope_cm-1_per_GPa": 1.9, "kinetic_energy_and_motion": "O 100%; stretches Ti–O"}, {"frequency_cm-1": 526, "symmetry": "B3u", "allowed_in": "infrared", "gruneisen_parameter": -0.15, "slope_cm-1_per_GPa": -3.0, "kinetic_energy_and_motion": "O 57%, Ti 42%; stretches Ti–O"}, {"frequency_cm-1": 557, "symmetry": "B1u", "allowed_in": "infrared", "gruneisen_parameter": -0.44, "slope_cm-1_per_GPa": -9.6, "kinetic_energy_and_motion": "O 61%, Ti 39%; stretches Ti–O"}, {"frequency_cm-1": 619, "symmetry": "Ag", "allowed_in": "Raman", "gruneisen_parameter": 0.2, "slope_cm-1_per_GPa": 5.0, "kinetic_energy_and_motion": "O 61%, Ti 39%; stretches Ti–O"}, {"frequency_cm-1": 623, "symmetry": "B1u", "allowed_in": "infrared", "gruneisen_parameter": 0.13, "slope_cm-1_per_GPa": 3.3, "kinetic_energy_and_motion": "O 68%, Ti 32%; stretches Ti–O"}, {"frequency_cm-1": 656, "symmetry": "B1g", "allowed_in": "Raman", "gruneisen_parameter": 0.38, "slope_cm-1_per_GPa": 9.9, "kinetic_energy_and_motion": "O 98%; stretches Ti–O"}, {"frequency_cm-1": 656, "symmetry": "B3g", "allowed_in": "Raman", "gruneisen_parameter": 0.38, "slope_cm-1_per_GPa": 9.9, "kinetic_energy_and_motion": "O 98%; stretches Ti–O"}, {"frequency_cm-1": 673, "symmetry": "B3u", "allowed_in": "infrared", "gruneisen_parameter": -0.16, "slope_cm-1_per_GPa": -4.3, "kinetic_energy_and_motion": "O 89%; stretches Ti–O"}, {"frequency_cm-1": 678, "symmetry": "B2g", "allowed_in": "Raman", "gruneisen_parameter": 0.23, "slope_cm-1_per_GPa": 6.2, "kinetic_energy_and_motion": "O 66%, Ti 34%; stretches Ti–O"}, {"frequency_cm-1": 718, "symmetry": "B1u", "allowed_in": "infrared", "gruneisen_parameter": 0.52, "slope_cm-1_per_GPa": 14.8, "kinetic_energy_and_motion": "O 84%, Ti 16%; stretches Ti–O"}, {"frequency_cm-1": 746, "symmetry": "B3u", "allowed_in": "infrared", "gruneisen_parameter": 0.36, "slope_cm-1_per_GPa": 10.6, "kinetic_energy_and_motion": "O 70%, Ti 30%; stretches Ti–O"}, {"frequency_cm-1": 783, "symmetry": "Ag", "allowed_in": "Raman", "gruneisen_parameter": 0.28, "slope_cm-1_per_GPa": 8.7, "kinetic_energy_and_motion": "O 81%, Ti 19%; stretches Ti–O"}, {"frequency_cm-1": 787, "symmetry": "B2g", "allowed_in": "Raman", "gruneisen_parameter": 0.3, "slope_cm-1_per_GPa": 9.2, "kinetic_energy_and_motion": "O 80%, Ti 20%; stretches Ti–O"}], "bulk_modulus_GPa": 25, "percent_change_of_axes_for_1_percent_of_volume": {"a": 0.36, "b": 0.27, "c": 0.38}}, "structure": {"cell": {"a": 12.559, "b": 3.793, "c": 9.744}, "sites": [["Tl", "4c", 0.1019, 0.25, 0.1393], ["Tl", "4c", 0.1538, 0.25, 0.7628], ["Ti", "4c", 0.4037, 0.25, 0.9645], ["O", "4c", 0.0546, 0.25, 0.4617], ["O", "4c", 0.3036, 0.25, 0.0937], ["O", "4c", 0.3448, 0.25, 0.7938]], "relaxed_in": "r²SCAN", "starting_structure": "a calculated one from the Materials Project"}, "ground_state": {"method": "r²SCAN", "program": "dft", "energy_above_hull_meV_per_atom": 0, "magnetic_order": "none"}, "notes_on_the_results": {"notes": ["The lines at 91 and 120 cm⁻¹ move too unevenly on the two sides to have a single slope. Squeezing and stretching give Grüneisen parameters of 6.71 and 3.36 at 91 cm⁻¹; 3.57 and 1.50 at 120 cm⁻¹. Any other figure for such a line is the mean of the two sides', and counts as no value.", "A separate calculation of its harmonic spectrum, by frozen waves, found no imaginary mode at its own wavevectors."]}, "run_times": {"this_property": ["r²SCAN relaxation in a fixed cell, 8 runs (24 atoms, 84 k-points): from 13 s (1 step) to 55 s (7 steps) on 16 vCPUs (AMD EPYC), summing to 4.0 min.", "r²SCAN DFPT Γ-point phonons with their ground state, 3 runs (24 atoms, 40 k-points): 2.4 to 2.9 min each on 16 vCPUs (Intel Xeon), summing to 7.8 min.", "Together these used 3.1 vCPU-hours."]}}